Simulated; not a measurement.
{"reaction": "ZnF2 + H2S → ZnF(SH) + HF", "what": "Exchange of F in zinc difluoride with H2S, in the gas", "ligands": {"SH": "sulfanyl"}, "about": "Each species is calculated as one uncharged molecule in vacuum, in its lowest form found, whatever its form in a real solid, liquid or vapour. Molecules are chosen to fill series, and some have never been made.", "series": ["Exchange of X in ZnX2 with H2S, in the gas", "Exchange of F in ZnF2 with a co-reactant, in the gas"], "method": {"program": "The DFT code, in Gaussian basis sets, with all electrons and scalar relativity (X2C).", "structures": "Shapes, conformers and spins were searched with the learned potential OrbMol-v2. The lowest few of each spin were then relaxed in PBE0-D3(BJ), which also gave the harmonic vibrations. That used x2c-TZVPPall on C and H, and the energies' basis on other atoms.", "energies": "Single points on those structures, each with a search for lower electronic states, in x2c-TZVPPall (quadruple zeta from K on) with added diffuse functions, and with no counterpoise correction. Open shells are unrestricted, and so is a singlet where that lowers it. Each species has the spin that is lowest in ωB97M-V, which is the main method. ωB97M(2) is a double hybrid.", "CCSD(T)": "On restricted Hartree–Fock orbitals, in x2c-TZVPPall, plus MP2's change on going to x2c-QZVPPall with added diffuse functions. Hf to Hg instead have cc-pwCVTZ-PP and cc-pwCVQZ-PP, with core potentials. The valence is correlated, with any shells just under it, and the rest is frozen. It isn't extrapolated to a complete basis.", "thermal_terms": "An ideal gas at 1 bar, of rigid rotors with PBE0-D3(BJ)'s unscaled harmonic vibrations. The entropy of modes under about 100 cm⁻¹ is damped by Grimme's formula. Only one conformer counts, so entropies and free energies of floppy molecules are rough. All the methods share these terms, and the spin–orbit shift.", "charges_and_bond_orders": "Intrinsic charges and spin populations come from the DFT code's own form of intrinsic atomic orbitals, and bond orders are Wiberg–Mayer indices in similar orbitals.", "spin_orbit_coupling": "Only degenerate radicals' first-order lowering is counted, from their PBE0 orbitals, or for a free atom from the DFT code's built-in PBE atom."}, "check_against_measurements": "This reaction counts as unchecked, as the check had too few cases like it. On 30 measured exchange enthalpies (nearly all the mean, per ligand, of replacing all of a centre's halides, methyls or hydrides with HF or water), ωB97M-V is off by a mean of 5 kJ/mol (11%), and passes the marks that were set beforehand.", "check_of_the_search": "Of 139 random reactions that were searched again, with 2.5 times the effort and other random starts, 0 of 263 species and 2 of 32 saddles came out over 4 kJ/mol lower. The largest fall in a barrier was 41 kJ/mol (13%). The reaction enthalpies moved by a mean of 0.1 kJ/mol (0.04%). That leaves out 1 whose repeat hadn't ended.", "products_less_reactants": {"enthalpy_at_298_K_kJ_per_mol": {"ωB97M-V": -33.1, "PBE0-D3(BJ)": -40.2, "r²SCAN-D4": -32.6, "ωB97M(2)": -33.1, "CCSD(T)": -36.5}, "agreement": "The 5 values agree on its sign. They span 8 kJ/mol, or 23% of ωB97M-V's.", "its_parts_kJ_per_mol": {"ωB97M-V electronic energy": -37.1, "spin–orbit shift": 0.0, "PBE0-D3(BJ) zero-point energy": 2.9, "heating to 298 K": 1.1}, "PBE0-D3(BJ)_entropy_at_298_K_J_per_mol_K": 9, "ωB97M-V_Gibbs_energy_at_1_bar_kJ_per_mol": {"298 K": -36, "500 K": -38, "700 K": -40}, "D3(BJ)_dispersion's_part_of_PBE0's_value_kJ_per_mol": -2.1}, "barrier": {"path": "One step, in the reactant's spin, in which one molecule of the co-reactant binds to the centre, and passes a hydrogen to the leaving ligand's donor atom. No other mechanism was searched, and one may be faster. Any complex of the two reactants isn't calculated here. Where a Lewis acid meets a base such as NH3 or H2O, the barrier from their complex can be higher by 100 kJ/mol or more.", "search": "It's the lowest found in 16 tries with the learned potential OrbMol-v2, refined in PBE0-D3(BJ). It was followed downhill to both sides in PBE0-D3(BJ) too.", "check_against_measurements": "This kind of step is unchecked, as the check had no such case. A check on 9 measured activation energies (of β-hydride elimination from alkyls of B, Al and Ga, and of the decay of SiH4, Si2H6 and GeH4) missed its marks, as only 5 gave a saddle in PBE0. With ωB97M-V added for such saddles, 9 of the same cases give one, and ωB97M-V is off by a mean of 10 kJ/mol (6.3%), and most on Si2H6, whose saddle lies under its products. Its changes between like molecules are 83% off, and too few are clear for a verdict.", "notes": ["The saddle lies below the separate reactants, which first bind to each other."], "from_the_separate_reactants_to_the_saddle_without_tunnelling": {"enthalpy_at_298_K_kJ_per_mol": {"ωB97M-V": -11.6, "PBE0-D3(BJ)": -24.3, "r²SCAN-D4": -28.1, "ωB97M(2)": -9.5, "CCSD(T)": -15.5}, "agreement": "The 5 values agree on its sign. They span 19 kJ/mol, or 160% of ωB97M-V's.", "its_parts_kJ_per_mol": {"ωB97M-V electronic energy": -7.3, "spin–orbit shift": 0.0, "PBE0-D3(BJ) zero-point energy": 0.4, "heating to 298 K": -4.7}, "PBE0-D3(BJ)_entropy_at_298_K_J_per_mol_K": -124, "ωB97M-V_Gibbs_energy_at_1_bar_kJ_per_mol": {"298 K": 25, "500 K": 51, "700 K": 76}, "D3(BJ)_dispersion's_part_of_PBE0's_value_kJ_per_mol": -5.7}, "saddle_in_PBE0-D3(BJ)": {"imaginary_wavenumber_cm⁻¹": 590, "breaking": [{"bond": "S–H", "length_Å": 1.505, "order": 0.69}, {"bond": "Zn–F", "length_Å": 1.914, "order": 0.19}], "forming": [{"bond": "F–H", "length_Å": 1.349, "order": 0.24}, {"bond": "Zn–S", "length_Å": 2.36, "order": 0.34}], "moving_hydrogen's_intrinsic_charge_e": 0.25, "centre's_intrinsic_charge_e": 1.5, "atoms_Å": "Zn 0.000 0.000 0.000; F -1.479 0.880 0.309; F 1.593 0.207 -1.041; S 1.187 -1.978 0.498; H 1.797 -0.997 -0.468; H 0.577 -2.682 -0.470"}}, "rates": {"method": "Transition-state theory for this one path, with no tunnelling or recrossing, for a free precursor molecule in 100 Pa of the co-reactant. It's capped where the step or its reverse would outrun the collisions of hard spheres 5 Å across. Where the two bind by over about 90 kJ/mol, most of the precursor can be held as their complex, and reacts more slowly than this. It's the forward rate alone, in the high-pressure limit, so a small molecule at a reactor's pressure can be far slower, and a surface far faster. The rates aren't checked against measurements, and an error of 10 kJ/mol changes one 8-fold at 300 °C. The methods share their entropies, whose error can be tenfold too, and isn't in the spread.", "200 °C": {"log10_of_the_rate_per_s": {"ωB97M-V": 4.8, "PBE0-D3(BJ)": 6.2, "r²SCAN-D4": 6.6, "ωB97M(2)": 4.5, "CCSD(T)": 5.2}, "spread_across_methods_in_powers_of_ten": 2.1, "in_ωB97M-V": {"set_by": "the saddle", "ΔH_kJ_per_mol": -12, "log10_of_the_prefactor_of_exp(−ΔH/RT)_per_s": 3.5}}, "300 °C": {"log10_of_the_rate_per_s": {"ωB97M-V": 4.6, "PBE0-D3(BJ)": 5.8, "r²SCAN-D4": 6.1, "ωB97M(2)": 4.4, "CCSD(T)": 5.0}, "spread_across_methods_in_powers_of_ten": 1.7, "in_ωB97M-V": {"set_by": "the saddle", "ΔH_kJ_per_mol": -11, "log10_of_the_prefactor_of_exp(−ΔH/RT)_per_s": 3.6}}, "400 °C": {"log10_of_the_rate_per_s": {"ωB97M-V": 4.5, "PBE0-D3(BJ)": 5.5, "r²SCAN-D4": 5.8, "ωB97M(2)": 4.4, "CCSD(T)": 4.8}, "spread_across_methods_in_powers_of_ten": 1.4, "in_ωB97M-V": {"set_by": "the saddle", "ΔH_kJ_per_mol": -11, "log10_of_the_prefactor_of_exp(−ΔH/RT)_per_s": 3.7}}}, "species": [{"species": "ZnF2", "name": "zinc difluoride", "formula": "F2Zn", "spin": "singlet", "starts_relaxed": {"by the learned potential": 8, "by DFT, until clearly higher": 3}, "in_PBE0-D3(BJ)": {"bonds_to_the_centre": [{"ligand": "F", "count": 2, "distances_Å": {"Zn–F": 1.718}, "bond_order": 0.41, "relaxed_force_constant_N_per_m": 433, "ligand's_intrinsic_charge_e": -0.77}], "angles_degrees": {"F–Zn–F": [180]}, "centre's_charge_e": {"intrinsic": 1.54, "Bader": 1.38}, "dipole_moment_D": 0.0, "highest_filled_level_eV": -10.58, "orbital_gap_eV": 8.65, "zero_point_energy_kJ_per_mol": 10.4, "entropy_at_298_K_J_per_mol_K": 252, "strongest_harmonic_infrared_bands_[cm⁻¹,km/mol]": [[170, 78], [787, 114]], "atoms_Å": "Zn 0.000 0.000 0.000; F -1.458 0.330 0.846; F 1.458 -0.330 -0.846"}}, {"species": "H2S", "name": "hydrogen sulfide", "formula": "H2S", "smiles": "S", "spin": "singlet"}, {"species": "ZnF(SH)", "name": "fluoro(sulfanyl)zinc", "formula": "HFSZn", "spin": "singlet", "starts_relaxed": {"by the learned potential": 24, "by DFT, until clearly higher": 3}, "in_PBE0-D3(BJ)": {"bonds_to_the_centre": [{"ligand": "F", "count": 1, "distances_Å": {"Zn–F": 1.734}, "bond_order": 0.34, "relaxed_force_constant_N_per_m": 404, "ligand's_intrinsic_charge_e": -0.8}, {"ligand": "SH", "count": 1, "distances_Å": {"Zn–S": 2.124}, "bond_order": 0.68, "relaxed_force_constant_N_per_m": 235, "ligand's_intrinsic_charge_e": -0.56}], "angles_degrees": {"F–Zn–S": [179]}, "centre's_charge_e": {"intrinsic": 1.35, "Bader": 1.1}, "dipole_moment_D": 1.61, "highest_filled_level_eV": -7.85, "orbital_gap_eV": 6.39, "zero_point_energy_kJ_per_mol": 28.4, "entropy_at_298_K_J_per_mol_K": 293, "strongest_harmonic_infrared_bands_[cm⁻¹,km/mol]": [[134, 39], [401, 2], [678, 4], [701, 98], [2697, 2]], "atoms_Å": "Zn 0.000 0.000 0.000; F 0.870 -1.399 -0.542; S -1.082 1.716 0.629; H -0.538 1.693 1.858"}}, {"species": "HF", "name": "hydrogen fluoride", "formula": "HF", "smiles": "F", "spin": "singlet"}], "run_times": ["search over shapes, conformers and spins, with the learned potential OrbMol-v2, 4 runs (2 to 4 atoms): 10 to 21 s each on 4 vCPUs (AMD EPYC).", "PBE0-D3(BJ) relaxations and vibrations, in the DFT code, 4 runs (2 to 4 atoms): 4 to 72 s each on 4 vCPUs (AMD EPYC).", "single points in four functionals, with PBE0's charges and bond orders, in the DFT code, 5 runs (2 to 6 atoms): 9 to 50 s each on 4 vCPUs (AMD EPYC).", "CCSD(T) in a triple-zeta basis, and MP2 in a quadruple-zeta one, in the DFT code, 3 runs (2 to 3 atoms): 3 to 9 s each on 4 vCPUs (AMD EPYC).", "CCSD(T) in a triple-zeta basis, and MP2 in a quadruple-zeta one, in the DFT code, 2 runs (4 to 6 atoms): 17 to 26 s each on 8 vCPUs (AMD EPYC).", "search for the saddle point, with the learned potential OrbMol-v2 (6 atoms): 86 s on 4 vCPUs (AMD EPYC).", "PBE0-D3(BJ) saddle search and vibrations, in the DFT code (6 atoms): 180 s on 4 vCPUs (AMD EPYC)."]}